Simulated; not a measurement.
{"formula": "Rb2ICl", "space_group": "R-3m", "property": "orbital make-up of the electronic states", "method": {"name": "r²SCAN+rVV10, with Löwdin's projections of the states", "program": "our DFT code", "known_error": "In our tests on 61 crystals, our DFT code and VASP agreed within 0.05 eV on a centre and 1 point on a share nine times in ten, but another choice of orbitals often changes a share by 10 to 60% of itself, and typically moves a centre by 0.1 eV, or by 0.3 for an early metal's d and 0.7 for a metal's p."}, "notes": ["Our DFT code projects the states on free atoms' orbitals, made orthogonal by Löwdin's method, and our own script averages over energy, so counts and shares are approximate.", "A shell's centre is the mean energy of the middle 80% of its filled states, over all its element's atoms, and its marks are the means around their 10% and 90% points. Its count includes its share of the bonds, so a formally empty shell has one too.", "Energies are from the valence-band top, and states are counted down to −17 eV. A shell may have gaps between its marks, so its centre is a mean and needn't be a level. Weight in a distant band can pull a mark far out, and the centre too.", "The shares of the highest filled and the lowest empty state are means over any states that are degenerate with them. Those within 0.3 eV can differ, since a flatter band nearby can outweigh that state.", "These states are calculated without spin–orbit coupling, which would split I 5p and Rb 4p.", "The remaining notes are on the crystal's structure and ground state.", "The gap of a halide in r²SCAN+rVV10 is typically 25 to 35% too narrow, by our tests.", "With spin–orbit coupling a gap in r²SCAN+rVV10 is usually too narrow, so it needn't be nearer the real one than the gap without."], "caution": "Some of these results are doubtful; see the notes after them.", "values": {"filled_shells": {"Rb 4p": {"electrons_per_atom": 6.0, "centre_eV": -9.43, "lower_mark_eV": -9.5, "upper_mark_eV": -9.3}, "I 5p": {"electrons_per_atom": 5.7, "centre_eV": -0.48, "lower_mark_eV": -0.8, "upper_mark_eV": -0.1}, "Cl 3p": {"electrons_per_atom": 5.8, "centre_eV": -1.54, "lower_mark_eV": -1.7, "upper_mark_eV": -1.4}}, "shares_within_0.3_eV_of_the_valence_band_top_percent": {"I 5p": 98, "Cl 3p": 1, "the rest": 2}, "shares_within_0.3_eV_of_the_conduction_band_bottom_percent": {"I 5p": 1, "Cl 3p": 1, "the rest": 98}, "shares_of_the_highest_filled_state_percent": {"I 5p": 98, "Cl 3p": 1, "the rest": 1}, "shares_of_the_lowest_empty_state_percent": {"the rest": 100}}, "structure": {"cell": {"a": 4.88, "c": 24.054}, "sites": [["Rb", "6c", 0, 0, 0.24], ["I", "3a", 0, 0, 0], ["Cl", "3b", 0, 0, 0.5]], "relaxed_in": "r²SCAN+rVV10", "starting_structure": "a calculated one from the Alexandria database"}, "ground_state": {"method": "r²SCAN+rVV10", "program": "our DFT code", "energy_above_hull_meV_per_atom": 16, "magnetic_order": "none"}, "notes_on_the_results": {"notes": ["The highest energy at which Rb 4p holds most of the states is −9.17 eV, and the next band begins 7.35 eV above that.", "The rest of the states lies in shells that aren't named, such as most elements' outer s, or in no orbital, as between the atoms. At the conduction-band bottom it is so large that the named shells are a poor description. Most metals' empty p shells aren't projected on, so their neighbours' counts and shares take in part of that weight."]}, "run_times": {"this_property": ["Our DFT code, r²SCAN+rVV10 single point with density of states (4 atoms, 6×6×6 k-mesh, 13×13×13 k-mesh for the density of states): 12 s on 16 vCPUs (Intel Xeon)."]}}